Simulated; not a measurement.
{"formula": "BaPtSn2", "space_group": "Cmcm", "property": "plasma frequency and Fermi velocity", "method": {"name": "r²SCAN", "program": "The DFT code and BoltzTraP2 26.3.1", "known_error": "In our tests on 28 metals, its plasma frequencies missed the measured ones by 13% in the median and were mostly too high, most of all in the magnets Fe and FeSn, at 1.7 and 2.6 times the measured."}, "notes": ["BoltzTraP2 interpolated the bands from 430 irreducible k-points. The sums over the Fermi surface are at 300 K, without spin–orbit coupling. The plasma frequency is Drude's, unscreened. All electrons are taken to have one mean free path λ, which isn't calculated. Correlations that make electrons heavier are left out."], "values": {"plasma_frequency_eV": 3.86, "rms_fermi_velocity_1e5_m_per_s": 6.45, "resistivity_times_mean_free_path_1e-16_ohm_m2": 22.3, "lowest_plasma_frequency_eV": 2.86, "highest_plasma_frequency_eV": 4.4, "resistivity_times_mean_free_path_along_best_axis_1e-16_ohm_m2": 16.7, "resistivity_times_mean_free_path_along_worst_axis_1e-16_ohm_m2": 36.6}, "structure": {"cell": {"a": 4.422, "b": 12.927, "c": 7.716}, "sites": [["Ba", "4c", 0, 0.055, 0.25], ["Pt", "4c", 0, 0.7837, 0.25], ["Sn", "8f", 0, 0.3354, 0.0511]], "relaxed_in": "r²SCAN", "starting_structure": "a calculated one from the Alexandria database"}, "ground_state": {"method": "r²SCAN", "program": "dft", "energy_above_hull_meV_per_atom": 0, "magnetic_order": "none"}, "notes_on_the_results": {"notes": ["The plasma frequency is 4.40 eV along c, 4.14 along a and 2.86 along b, with a root mean square of 3.86. On their own k-mesh, these sums have 0.38 states per eV and atom at the Fermi level.", "The resistivity times λ is 16.7 × 10⁻¹⁶ Ω m² along c, 21.0 along a and 36.6 along b, with a harmonic mean of 22.3."]}, "run_times": {"this_property": ["r²SCAN single point with band energies (8 atoms, 225 k-points, bands at 68 k-points): 23 s on 4 vCPUs (AMD EPYC).", "r²SCAN single point with band energies, 4 runs (8 atoms, 225 k-points): from 17 s (bands at 320 k-points) to 19 s (bands at 168 k-points) on 16 vCPUs (AMD EPYC), summing to 71 s.", "BoltzTraP2, band interpolation and Boltzmann transport, 3 runs (8 atoms): from 6 s (5 bands, 68 irreducible k-points) to 12 s (6 bands, 430 irreducible k-points) on 4 vCPUs (AMD EPYC), summing to 24 s.", "Together these used 22 vCPU-minutes."]}}